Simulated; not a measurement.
{"formula": "Eu3GdV4O16", "space_group": "C222", "property": "orbital make-up of the electronic states", "method": {"name": "r²SCAN, with Löwdin's projections of the states", "program": "our DFT code", "known_error": "In our tests on 61 crystals, our DFT code and VASP agreed within 0.05 eV on a centre and 1 point on a share nine times in ten, but another choice of orbitals often changes a share by 10 to 60% of itself, and typically moves a centre by 0.1 eV, or by 0.3 for an early metal's d and 0.7 for a metal's p."}, "notes": ["Our DFT code projects the states on free atoms' orbitals, made orthogonal by Löwdin's method, and our own script averages over energy, so counts and shares are approximate.", "A shell's centre is the mean energy of the middle 80% of its filled states, over all its element's atoms, and its marks are the means around their 10% and 90% points. Its count includes its share of the bonds, so a formally empty shell has one too.", "What a shell has below the lowest energy that is counted, as in the 2s bands of N, O and F, is left out, so its count can be short.", "r²SCAN puts Gd's filled 4f states about 3 eV too high, and its empty ones too low.", "Energies are from the valence-band top, and states are counted down to −12 eV. A shell may have gaps between its marks, so its centre is a mean and needn't be a level. Weight in a distant band can pull a mark far out, and the centre too.", "The shares of the highest filled and the lowest empty state are means over any states that are degenerate with them. Those within 0.3 eV can differ, since a flatter band nearby can outweigh that state.", "The rest of the states lies in shells that aren't named, such as most elements' outer s, or in no orbital, as between the atoms. Most metals' empty p shells aren't projected on, so their neighbours' counts and shares take in part of that weight.", "The d shells of Eu and Gd are wide enough to take in part of the neighbours' states, so their weight in the filled states can be too high.", "These states are calculated without spin–orbit coupling, which would split Eu 4f and Gd 4f.", "The remaining notes are on the crystal's structure and ground state.", "r²SCAN puts Eu's filled 4f levels too high, which narrows the gap of a compound of divalent Eu or closes it, and its volume can be 5% too small. It also binds trivalent Eu too weakly, by about 0.6 eV for each Eu atom beyond its usual error, in our test against measurement.", "Beside the open 4f shell of trivalent Ce, Eu or Yb, the gap in r²SCAN usually opens at the 4f levels, and was 4 to 8 times too narrow in our tests on five oxides.", "r²SCAN can choose the wrong magnetic order, or give one to a crystal that really has none."], "caution": "The crystal's structure or ground state is in some doubt; see the notes after the results.", "structure": {"cell": {"a": 6.355, "b": 10.274, "c": 10.2}, "sites": [["Eu", "2a", 0, 0, 0], ["Eu", "4k", 0.25, 0.25, 0.2505], ["Gd", "2c", 0.5, 0, 0.5], ["V", "2b", 0, 0.5, 0], ["V", "2d", 0, 0, 0.5], ["V", "4k", 0.25, 0.25, 0.7495], ["O", "8l", 0.0799, 0.3408, 0.6576], ["O", "8l", 0.078, 0.1605, 0.8413], ["O", "8l", 0.1715, 0.4102, 0.0919], ["O", "8l", 0.1722, 0.0902, 0.4089]], "relaxed_in": "r²SCAN", "starting_structure": "a guess, made by putting other elements into another crystal's structure, and relaxing or resizing it with learned potentials"}, "values": {"filled_shells": {"Eu 5d": {"electrons_per_atom": 1.1, "centre_eV": -2.74, "lower_mark_eV": -3.9, "upper_mark_eV": -1.2}, "Eu 4f": {"electrons_per_atom": 6.1, "centre_eV": -0.85, "lower_mark_eV": -1.7, "upper_mark_eV": -0.1}, "Gd 5d": {"electrons_per_atom": 1.1, "centre_eV": -2.7, "lower_mark_eV": -3.8, "upper_mark_eV": -1.1}, "Gd 4f": {"electrons_per_atom": 7.1, "centre_eV": -2.12, "lower_mark_eV": -2.6, "upper_mark_eV": -1.5}, "V 3d": {"electrons_per_atom": 2.9, "centre_eV": -3.14, "lower_mark_eV": -3.9, "upper_mark_eV": -2.0}, "O 2p": {"electrons_per_atom": 4.8, "centre_eV": -2.09, "lower_mark_eV": -3.7, "upper_mark_eV": -0.6}}, "shares_within_0.3_eV_of_the_valence_band_top_percent": {"Eu 4f": 58, "O 2p": 39, "V 3d": 1, "Eu 5d": 1, "the rest": 2}, "shares_within_0.3_eV_of_the_conduction_band_bottom_percent": {"Eu 4f": 90, "O 2p": 8, "V 3d": 1, "the rest": 1}, "shares_of_the_highest_filled_state_percent": {"Eu 4f": 51, "O 2p": 47, "the rest": 2}, "shares_of_the_lowest_empty_state_percent": {"Eu 4f": 93, "O 2p": 4, "V 3d": 2, "the rest": 1}, "other_spins_edge_below_the_valence_band_top_eV": 0.28, "other_spins_edge_above_the_conduction_band_bottom_eV": 2.6, "top_and_bottom_have_opposite_spins": false}, "ground_state": {"method": "r²SCAN", "program": "our DFT code", "energy_above_hull_meV_per_atom": 0, "magnetic_order": "ferrimagnetic", "kind_of_order_is_decided_in_this_method": false}, "notes_on_the_results": {"notes": ["The remaining notes are on the crystal's structure and ground state.", "Its Eu has a moment of about 6 μB, which marks it as trivalent, or nearly so. The real trivalent ion has no moment in its ground state, since its orbital moment, which is left out here, cancels its spin. r²SCAN also puts its one empty majority-spin 4f level at or just above the Fermi level, which closes any real gap or makes it far too narrow.", "The magnetic order is undecided, since the lowest states are too close to rank with confidence."]}, "run_times": {"this_property": ["Our DFT code, r²SCAN single point with density of states (24 atoms, 108 k-points, 600-point k-mesh for the density of states, spin-polarised): 7.0 min on 16 vCPUs (Intel Xeon)."]}}